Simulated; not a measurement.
{"fragment": "cyclo[C(C(CH2)2)CH(O)CHC(CH2)CHCH]", "formula": "C10H10O", "face": "Ru(0001)", "about": "Part of a network of reactions for the thermal atomic layer deposition of Ru on itself. The slab was cut from the crystal at rev-vdW-DF2's lattice (a = 2.711, c = 4.276 Å), and is 6.4 Å thick, with its lowest 50% of atoms held. In rev-vdW-DF2's tests of this slab with Cl, CO and an adatom, a finer k-mesh than the energies' moved an energy of adsorption by up to 0.01 eV (0.5%), a wider cell (where the site was the same) by 0.01 eV (0.6%), and more held layers by 0.07 eV (3.3%), where the percentages are of those energies' mean size.", "method": "Plane-wave PAW DFT. rev-vdW-DF2 made the structures and vibrations, from starts that learned potentials proposed, and r²SCAN+rVV10, optB88-vdW and RPBE are single points on those structures. optB88-vdW is close kin to rev-vdW-DF2, so their agreement shows little, and RPBE has no dispersion, so it binds large fragments too weakly. A star marks what is adsorbed. Each fragment is alone in its cell on a clean face, where a film that grows is crowded and rough. Energies are electronic, with no zero-point energy unless they say so. The slab is Ru100, with its lowest 50 atoms held, in a cell of 1.59 nm² by 22.5 Å, with a dipole correction. Its k-mesh is 2×2 shifted for structures and 3×3 shifted for energies, which are extrapolated from a Gaussian smearing of 0.2 eV. Each energy had a search for lower electronic states. rev-vdW-DF2's also tested for a magnet, and the other methods have spin only where it found one. Free molecules and solids were relaxed in rev-vdW-DF2 too, in cells and meshes of their own, and each method has one cutoff for them and the slab. Atoms count as bonded within 1.22 times the sum of their covalent radii plus 0.1 Å, and hollows of different stacking aren't told apart. Wavenumbers are with the slab held still, so by the reduced mass the stretch of a bond to one of its atoms is too low, by up to about half where that atom is much the lighter.", "search": "The learned potential PET-MAD relaxed 112 starts, which were made by docking it at random sites. It then tried 96 changes to the lowest. Another learned potential relaxed 144 more starts. DFT relaxed 2 of the proposed structures.", "known_errors": ["Against 9 binding energies of H, O and small molecules on Ru, Rh and Ir, derived from measurements, the mean absolute error was 0.33 eV (29% of the mean size) in rev-vdW-DF2, 0.49 (43%) in r²SCAN+rVV10, 0.33 (29%) in optB88-vdW and 0.29 (25%) in RPBE. In rev-vdW-DF2, all of them were too strong. RPBE's error is mostly that of NH₃ and two alkanes, which it binds too weakly or not at all. In rev-vdW-DF2, 7 differences between them of over 0.2 eV (0.61 on average) were 25% off, and 100% had the right sign. So rev-vdW-DF2 missed our pass mark (0.2 eV and 25%, with differences under 50% off and 85% right in sign). Trends between faces are barely tested. No measured case had a halogen, a precursor or a large ligand, or was on Mo or a compound.", "A random 75 early fragments were searched again, about three times as hard and from another seed. In rev-vdW-DF2 that found a state over 0.1 eV lower (3% of a mean formation energy) in 6 of them, by at most 0.8 eV. The larger ones among them had had about 50 to 65 starts on PET-MAD, where later ones have 112."], "first_starts_that_became_something_else_on_PET-MAD": {"cyclo[C(C(CH2)2)C(O)CHC(CH2)CHCH]* + H*": 30, "cyclo[C(C(CH2)2)(CHO)CHC(CH2)CHCH]*": 6, "cyclo[C(C(CH2)2)CH(CHO)C(CH2)CHCH]*": 4, "cyclo[C(CH2)CCHCHC(CH2)CH(CHO)CH2]*": 3, "others": 18}, "formation_energy_eV": {"reaction": "10 CH4(g) + H2O(g) → cyclo[C(C(CH2)2)CH(O)CHC(CH2)CHCH]* + 16 H2(g)", "rev-vdW-DF2": 7.05, "r²SCAN+rVV10": 7.98, "optB88-vdW": 7.21, "RPBE": 11.62, "range": "4.57 eV, 54% of their mean size (0.93 eV without RPBE)", "signs": "agree"}, "in_rev-vdW-DF2": {"bonded": "C to 1 Ru (×7); O to 1 Ru", "bonds_to_the_slab_Å": {"C1–Ru(s)": [2.18], "C5–Ru(s)": [2.17], "C7–Ru(s)": [2.43], "C9–Ru(s)": [2.13], "C11–Ru(s)": [2.16], "C14–Ru(s)": [2.19], "O19–Ru(s)": [1.98], "C20–Ru(s)": [2.16]}, "own_bonds_Å": {"C1–C4": 1.45, "C4–C5": 1.45, "C5–C7": 1.45, "C7–C9": 1.45, "C9–C10": 1.48, "C10–C11": 1.46, "C10–C14": 1.45, "C9–C17": 1.54, "C17–O19": 1.42, "C4–C20": 1.45, "C17–C20": 1.53}, "bader_charge_e": -1.17, "bader_charges_e": {"C1": -0.15, "C4": -0.06, "C5": -0.12, "C7": -0.12, "C9": -0.12, "C10": -0.06, "C11": -0.16, "C14": -0.16, "C17": 0.55, "O19": -0.96, "C20": -0.14}, "work_function_eV": {"clean": 5.29, "with_it": 4.62}, "d_band_centre_of_the_bonded_atoms_when_clean_eV": -1.46, "largest_move_of_a_slab_atom_Å": 0.06, "wavenumbers_cm-1": "112 118 127 253 289 317 332 341 352 364 396 401 432 458 470 493 500 534 594 612 622 654 663 674 714 755 764 843 854 880 897 917 937 942 956 975 1001 1017 1056 1083 1158 1185 1218 1249 1256 1282 1294 1344 1375 1391 1406 1419 1437 2800 2929 2977 2989 2993 3002 3050 3052 3057 3092", "poses_and_their_eV_above_it_on_the_structures_mesh": [["C to 1 Ru (×7); O to 1 Ru", 0.0], ["C to 1 Ru (×7); C to 2 Ru; O to 1 Ru", 0.54]], "structure_Å": "C1 0.00 0.00 2.22; H2 0.10 1.01 2.63; H3 -0.86 -0.54 2.64; C4 1.24 -0.76 2.16; C5 2.51 -0.07 2.15; H6 2.57 0.92 2.62; C7 3.73 -0.84 2.04; H8 4.66 -0.28 2.25; C9 3.78 -2.29 2.11; C10 5.10 -2.97 2.15; C11 6.34 -2.21 2.18; H12 6.31 -1.20 2.61; H13 7.19 -2.78 2.59; C14 5.20 -4.41 2.22; H15 4.32 -4.96 2.56; H16 6.15 -4.78 2.62; C17 2.49 -3.00 2.54; H18 2.52 -3.12 3.65; O19 2.37 -4.31 2.01; C20 1.24 -2.21 2.14; H21 0.33 -2.67 2.53; Ru(s) -0.23 0.22 0.06; Ru(s) 2.50 0.24 0.01; Ru(s) 3.85 -2.12 -0.02; Ru(s) 6.58 -2.11 0.04; Ru(s) 5.23 -4.50 0.04; Ru(s) 2.47 -4.47 0.04; Ru(s) 1.11 -2.15 -0.01"}, "run_times": ["a search for a fragment's poses with the learned potential PET-MAD (121 atoms): 1,236 s on 16 vCPUs (AMD EPYC).", "relaxations with a learned potential, and not DFT (121 atoms): 12 s on one shared H100.", "rev-vdW-DF2 relaxation of a slab, 3 runs (100 to 121 atoms): 82 to 214 s each on 16 vCPUs (AMD EPYC).", "rev-vdW-DF2 single point on a slab, with a search for lower electronic states, 3 runs (100 to 121 atoms): 38 to 1,092 s each on 16 vCPUs (AMD EPYC).", "r²SCAN+rVV10 single point on a slab, with a search for lower electronic states, 2 runs (100 to 121 atoms): 295 to 409 s each on 16 vCPUs (AMD EPYC).", "optB88-vdW single point on a slab, with a search for lower electronic states, 2 runs (100 to 121 atoms): 97 to 158 s each on 16 vCPUs (AMD EPYC).", "RPBE single point on a slab, with a search for lower electronic states, 2 runs (100 to 121 atoms): 71 to 150 s each on 16 vCPUs (AMD EPYC).", "rev-vdW-DF2 force constants of an adsorbate by finite differences in the DFT code, 4 runs (121 atoms): 1,340 to 1,762 s each on 16 vCPUs (AMD EPYC)."]}